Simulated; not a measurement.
{"formula": "Mg3RhGa4", "space_group": "C2/m", "property": "orbital make-up of the electronic states", "method": {"name": "r²SCAN, with Löwdin's projections of the states", "program": "our DFT code", "known_error": "In our tests on 61 crystals, our DFT code and VASP agreed within 0.05 eV on a centre and 1 point on a share nine times in ten, but another choice of orbitals often changes a share by 10 to 60% of itself, and typically moves a centre by 0.1 eV, or by 0.3 for an early metal's d and 0.7 for a metal's p."}, "notes": ["Our DFT code projects the states on free atoms' orbitals, made orthogonal by Löwdin's method, and our own script averages over energy, so counts and shares are approximate.", "A shell's centre is the mean energy of the middle 80% of its filled states, over all its element's atoms, and its marks are the means around their 10% and 90% points. Its count includes its share of the bonds, so a formally empty shell has one too.", "Energies are from the Fermi level, and states are counted down to −12 eV, or −17 for Ga 4s and Ga 4p. A shell may have gaps between its marks, so its centre is a mean and needn't be a level. Weight in a distant band can pull a mark far out, and the centre too.", "Densities of states are of both spins, and are converged to about 5%, except beside narrow peaks and in dips. Those at the Fermi level are averaged over about 0.1 eV, so beside a steep edge they take in its tail.", "The rest of the states lies in shells that aren't named, such as most elements' outer s, or in no orbital, as between the atoms. Most metals' empty p shells aren't projected on, so their neighbours' counts and shares take in part of that weight."], "values": {"filled_shells": {"Rh 4d": {"electrons_per_atom": 8.6, "centre_eV": -2.79, "lower_mark_eV": -4.8, "upper_mark_eV": -1.3}, "Ga 4s": {"electrons_per_atom": 1.3, "centre_eV": -6.67, "lower_mark_eV": -9.8, "upper_mark_eV": -1.9}, "Ga 4p": {"electrons_per_atom": 2.6, "centre_eV": -3.49, "lower_mark_eV": -7.8, "upper_mark_eV": -0.8}}, "states_at_the_fermi_level_per_eV_per_atom": 0.29, "mean_states_per_eV_per_atom_in_ranges_from_the_fermi_level": {"−1.5 to 0 eV": 0.36, "−0.3 to 0 eV": 0.3, "0 to 0.3 eV": 0.33, "0 to 1.5 eV": 0.33}, "shares_at_the_fermi_level_percent": {"Ga 4p": 54, "Rh 4d": 15, "Ga 4s": 11, "the rest": 20}, "states_at_the_fermi_level_per_eV_per_atom_of_its_element": {"Rh 4d": 0.35, "Ga 4s": 0.064, "Ga 4p": 0.31}}, "structure": {"cell": {"a": 11.964, "b": 4.343, "c": 5.675, "beta": 101.4}, "sites": [["Mg", "2a", 0, 0, 0], ["Mg", "4i", 0.298, 0, 0.1933], ["Rh", "2d", 0, 0.5, 0.5], ["Ga", "4i", 0.114, 0, 0.5188], ["Ga", "4i", 0.3456, 0, 0.7413]], "relaxed_in": "r²SCAN", "starting_structure": "a calculated one from the Alexandria database"}, "ground_state": {"method": "r²SCAN", "program": "our DFT code", "energy_above_hull_meV_per_atom": 103, "magnetic_order": "none"}, "notes_on_the_results": {"notes": ["Within 1.5 eV of the Fermi level the density of states, per eV and atom and averaged over about 0.1 eV, is highest (0.53) at the lower end of that range. Within 1.5 eV of the Fermi level it is lowest (0.27) at −0.95 eV."]}, "run_times": {"this_property": ["Our DFT code, r²SCAN single point with density of states (8 atoms, 567 k-points, 3,072-point k-mesh for the density of states): 66 s on 16 vCPUs (Intel Xeon)."]}}